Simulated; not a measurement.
{"formula": "YAuS2", "space_group": "Pnma", "property": "spin–orbit splittings at the band edges", "method": {"name": "r²SCAN with spin–orbit coupling", "program": "dft", "known_error": "In our tests on 11 semiconductors with no atom heavier than tellurium, r²SCAN's split-off energies were typically 5% under the measured ones (in Carrier and Wei, arXiv:cond-mat/0403409), while its gaps are usually too narrow, and its spin splittings have had only one test against measurement (Sakano et al., arXiv:1205.3005)."}, "notes": ["The bands, and so the gap, were made self-consistent with spin–orbit coupling, with no atom moved.", "The crystal has an inversion, which with time reversal keeps every level twofold, so no band's spins are split.", "Coordinates of k are in the reciprocal axes of the conventional cell.", "The remaining notes are on the crystal's structure and ground state.", "The gap in r²SCAN is typically 20 to 30% too narrow, by our tests."], "values": {"r²SCAN_gap_without_the_coupling_eV": 2.4, "r²SCAN_gap_with_the_coupling_eV": 2.32, "valence_top_at": "zone-boundary point k = (0, 0, 0.5)", "conduction_bottom_at": "zone-boundary point k = (0.5, 0, 0.5)", "valence_spin_splitting_meV": 0, "valence_spin_splitting_coefficient_α_eV_Å": 0, "conduction_spin_splitting_meV": 0, "conduction_spin_splitting_coefficient_α_eV_Å": 0}, "structure": {"cell": {"a": 12.948, "b": 4.11, "c": 7.221}, "sites": [["Y", "4c", 0.1449, 0.25, 0.0169], ["Au", "4c", 0.3972, 0.25, 0.0233], ["S", "4c", 0.2993, 0.25, 0.7549], ["S", "4c", 0.4499, 0.25, 0.3277]], "relaxed_in": "r²SCAN", "starting_structure": "a calculated one from the Open Quantum Materials Database"}, "ground_state": {"method": "r²SCAN", "program": "dft", "energy_above_hull_meV_per_atom": 32, "magnetic_order": "none"}, "notes_on_the_results": {"notes": ["Without the coupling, neither edge is a threefold level that lies clear of the other bands, so no split-off energy is given."]}, "run_times": {"this_property": ["r²SCAN+SOC single point with band energies (16 atoms, 24 k-points, with a search for the band edges over many further k-points): 26 s on 16 vCPUs (AMD EPYC)."]}}